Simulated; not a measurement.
{"title": "Dissociative adsorption, on bare TiN(100): HfCp(NMe₂)₃ dissociates at its bond to NMe₂", "sort": "dissociative adsorption", "process": "Steps of this sort occur in chemical vapour and atomic layer deposition. These molecules and this surface are one of many combinations that were calculated for comparison, and need not be a working process.", "equation": "HfCp(NMe₂)₃ → Hf(C₅H₅)(NMe₂)₂* + NMe₂*", "notation": "A star marks what is bound to the surface. Cp is cyclopentadienyl and NMe₂ is dimethylamido.", "surface": "bare TiN(100)", "molecules": ["HfCp(NMe₂)₃, (cyclopentadienyl)tris(dimethylamido)hafnium"], "series": [{"series": "on several surfaces: HfCp(NMe₂)₃ dissociates at its bond to NMe₂", "what_changes": "the surface", "here": "bare TiN(100)"}, {"series": "on bare TiN(100): M(C₅H₅)(NMe₂)₃ dissociates at its bond to NMe₂", "what_changes": "the central atom M", "here": "Hf"}, {"series": "on bare TiN(100): a precursor of Hf dissociates at its bond to NMe₂", "what_changes": "the rest of the precursor", "here": "HfCp(NMe₂)₃"}], "method": {"slab": "The slab was cut from the bulk crystal, with 4 atomic layers. The lowest 2 are held at the bulk's places. The cell has r²SCAN+rVV10's own lattice constants. For this record DFT relaxed all but the 52 held atoms of the slab's 104 (Ti₅₂N₅₂), in a periodic cell of 10.77 by 10.77 Å at 90° (1.16 nm²) that is 25 Å high.", "dft": "Plane-wave PAW DFT in our DFT code, with a cutoff of 510 eV (around which the plane waves fade out), a 3×3 mesh of k-points centred on Γ, Gaussian smearing of 0.2 eV and a dipole correction. Each gas is one molecule in a box, at the same cutoff. Structures were converged on r²SCAN+rVV10's own forces, to 0.03 eV/Å unless a doubt says otherwise, by our optimiser, in which a learned potential only chooses the next point. Each energy is then a single point with a search for lower electronic states, magnetic ones included. The values in rev-vdW-DF2 and RPBE are such single points on r²SCAN+rVV10's structures, and not those methods' own minima or saddles. RPBE has no dispersion term, so can put a state that dispersion binds, as it does a large adsorbed molecule, far too high.", "search": "Paths were searched with the potential PET-MAD (PET-MAD-S 1.6, learned from r²SCAN without spin), with D3(BJ) added. From 8 choices of reacting atoms it relaxed 224 poses with the bonds half made, tried to climb from 34 of them to saddles, and drove the bonds from 20 other starts, and found 11 paths, repeats included. The choices were of these sorts: with the molecule's Hf brought to an N atom bonded to five Ti, and its N to a Ti atom bonded to five N; over one Ti atom; with the molecule's Hf brought to a Ti atom bonded to five N, and its N to a Ti atom bonded to five N; with only the ligand brought to a Ti atom bonded to five N. A second learned potential made 191 further searches for saddles and relaxed 200 poses of the adsorbed gas. The path that is given began as the second potential's proposal. 6 of the lowest paths were then tried in DFT. The record gives one that runs downhill from the gas if there is one, and otherwise the lowest, preferring those without side reactions. Each saddle has a negative curvature in DFT, and was followed down on both sides. A lower path, or another reaction altogether, may exist. Any barrier between the gas and the path's start wasn't searched for in DFT.", "zero_point_terms": "They are harmonic, from the vibrations of 16 atoms at and around the reacting bonds, with all the others held. Each is for r²SCAN+rVV10's own states, and needn't suit a method whose value is between others. None is given for a value whose free molecule isn't wholly among those atoms.", "warnings": "The optimiser's points go through the program's interface for dynamics, which can warn of a trajectory's energy whenever the search jumps to an unrelated structure. A real change of electronic state at a given structure shows against its single point, and is then listed as a doubt."}, "known_errors": ["This sort of step missed our check against measurements. Against 10 barriers from the gas to the dissociation of H₂, CH₄ and NH₃ on elemental metals, derived from experiments, r²SCAN+rVV10 was off by 0.34 eV on average (55% of their mean size), and too low in 9. Of 24 differences over 0.3 eV between those cases, r²SCAN+rVV10 had the right sign in 24, and was off by 0.26 eV (35%) on average. Most of the references are for a rigid face, where ours relaxes. That of H₂ on Ru is on the way in from the gas, where ours is a later saddle. No precursor was checked.", "In 97 random steps of this kind, searched with one potential, a second search with twice the tries found a path more than 0.1 eV lower, or one with no barrier, in 16, where barriers averaged 0.9 eV. Three slower ones hadn't ended, and neither search can find a mechanism that wasn't among its routes.", "On our structures, mostly of non-metals, VASP's single points repeated 133 of r²SCAN+rVV10's barriers to 0.008 eV on average (1% of their mean size), and 159 reaction energies to 0.012 eV (1%). A finer k-mesh moved such values by under 0.01 eV on average (under 1%), and by 0.17 eV at most.", "Reactions weren't tested so.", "Energies are electronic ones, extrapolated to no smearing, with no zero-point, thermal or entropy terms and no spin–orbit coupling. They hold for this slab and coverage, and the slab's size wasn't varied for this case."], "doubts": ["Some of these results are doubtful; see the notes after them."], "reacting_bonds": {"site_and_mechanism": "over one Ti atom", "bonds_to_break": ["Hf105–N117"], "pairs_that_the_search_drew_together": ["Hf105–Ti82", "N117–Ti82"]}, "outcome": "One saddle was found on the path.", "values": [{"quantity": "barrier", "definition": "The energy of the saddle less that of the adsorbed complex. The path itself starts 0.22 eV above the latter, and no barrier between those two was calculated.", "eV": {"r²SCAN+rVV10": 0.88, "rev-vdW-DF2": 0.82, "RPBE": 0.67}, "agreement": "The slab's 2 methods with dispersion span 0.06 eV, or 7% of r²SCAN+rVV10's value.", "zero_point_term_to_add_eV": {"r²SCAN+rVV10": -0.06}}, {"quantity": "saddle's energy from the gas", "definition": "The energy of the saddle less that of the reactants apart. It's negative where the saddle lies below the gas's level.", "eV": {"r²SCAN+rVV10": -1.25, "rev-vdW-DF2": -0.84, "RPBE": 2.35}, "agreement": "The slab's 2 methods with dispersion agree on the sign, and span 0.41 eV, or 33% of r²SCAN+rVV10's value. RPBE, without dispersion, has the opposite sign to r²SCAN+rVV10."}, {"quantity": "reverse barrier", "definition": "The energy of the saddle less that of the path's end.", "eV": {"r²SCAN+rVV10": 1.5, "rev-vdW-DF2": 1.42, "RPBE": 1.28}, "agreement": "The slab's 2 methods with dispersion span 0.08 eV, or 5% of r²SCAN+rVV10's value.", "zero_point_term_to_add_eV": {"r²SCAN+rVV10": -0.01}}, {"quantity": "largest rise", "definition": "Each method's own largest rise from one state to a later one, between the reactants and the products, among the states that it calculated. In r²SCAN+rVV10 it's from the adsorbed complex to the saddle.", "eV": {"r²SCAN+rVV10": 0.88, "rev-vdW-DF2": 0.82, "RPBE": 2.35}, "agreement": "The slab's 2 methods with dispersion span 0.06 eV, or 7% of r²SCAN+rVV10's value.", "zero_point_term_to_add_eV": {"r²SCAN+rVV10": -0.06}}, {"quantity": "adsorption energy", "definition": "The energy of the adsorbed complex less that of the reactants apart. It's negative where the gas binds, before it reacts. Only places near the reacting sites were searched.", "eV": {"r²SCAN+rVV10": -2.13, "rev-vdW-DF2": -1.65, "RPBE": 1.68}, "agreement": "The slab's 2 methods with dispersion agree on the sign, and span 0.48 eV, or 23% of r²SCAN+rVV10's value. RPBE, without dispersion, has the opposite sign to r²SCAN+rVV10."}, {"quantity": "reaction energy", "definition": "The energy of the path's end less that of the reactants apart. It's negative where the step releases energy. The product is the minimum in which this path ends, and may not be the lowest.", "eV": {"r²SCAN+rVV10": -2.75, "rev-vdW-DF2": -2.26, "RPBE": 1.07}, "agreement": "The slab's 2 methods with dispersion agree on the sign, and span 0.49 eV, or 18% of r²SCAN+rVV10's value. RPBE, without dispersion, has the opposite sign to r²SCAN+rVV10."}], "rate_constants": {"about": "log₁₀ of rates in s⁻¹ over one saddle at one site, by harmonic transition-state theory. Each takes its method's energies, and r²SCAN+rVV10's quantum vibrations of the atoms that the zero-point terms cover, with those under 50 cm⁻¹ raised to that. The spread is that of the methods with dispersion. It isn't the whole error, since tunnelling, other paths, anharmonic motion and the other atoms' entropy are left out. None is given where a barrier is too low for the theory, or from a molecule that the method binds by under 3kT. They haven't been checked against measurements, and aren't rates of growth or etching.", "tables": [{"of": "From the adsorbed complex over the saddle. The molecule can desorb instead, so this doesn't rank gases by how readily they react.", "rates": [{"celsius": 100, "log10_per_second": {"r²SCAN+rVV10": 1.8, "rev-vdW-DF2": 2.6, "RPBE": null}, "spread_in_decades": 0.8}, {"celsius": 200, "log10_per_second": {"r²SCAN+rVV10": 4.2, "rev-vdW-DF2": 4.8, "RPBE": null}, "spread_in_decades": 0.6}, {"celsius": 300, "log10_per_second": {"r²SCAN+rVV10": 5.8, "rev-vdW-DF2": 6.3, "RPBE": null}, "spread_in_decades": 0.5}, {"celsius": 400, "log10_per_second": {"r²SCAN+rVV10": 6.9, "rev-vdW-DF2": 7.3, "RPBE": null}, "spread_in_decades": 0.4}]}, {"of": "Backwards from the path's end over the saddle.", "rates": [{"celsius": 100, "log10_per_second": {"r²SCAN+rVV10": -7.7, "rev-vdW-DF2": -6.7, "RPBE": -4.8}, "spread_in_decades": 1.0}, {"celsius": 200, "log10_per_second": {"r²SCAN+rVV10": -3.4, "rev-vdW-DF2": -2.6, "RPBE": -1.1}, "spread_in_decades": 0.8}, {"celsius": 300, "log10_per_second": {"r²SCAN+rVV10": -0.6, "rev-vdW-DF2": 0.0, "RPBE": 1.2}, "spread_in_decades": 0.6}, {"celsius": 400, "log10_per_second": {"r²SCAN+rVV10": 1.3, "rev-vdW-DF2": 1.9, "RPBE": 2.9}, "spread_in_decades": 0.6}]}]}, "notes": ["A separate search over sites and conformers found no product of this equation alone that lies more than 0.05 eV below this path's.", "rev-vdW-DF2's values are less sure, since the program warned of the saddle, the path's end and the adsorbed complex (density in vacuum).", "RPBE's values are less sure, since the program warned of the saddle, the path's end and the adsorbed complex (density in vacuum)."], "states": {"about": "All of these are r²SCAN+rVV10's, unless a key names another method. An atom's number is its place in the cell, and a bonded neighbour is any atom within about 1.3 times the sum of the covalent radii, which at a saddle can be a mere contact. Energies count from the surface before the step, with any arriving gas far away. An imaginary wavenumber is from DFT's curvature along a direction that the optimiser's model gave, so its size is a lower limit. Where a molecule has no bound empty level, its LUMO is a state of its box. A d band's centre is taken from 10 eV below the Fermi level to 5 eV above. The dipole is the whole cell's, and is positive where its positive end is on top.", "in_order": [{"state": "the surface before the step", "is": "a minimum", "bonded_neighbours_Å": {"Ti82": "N69 2.00, N104 2.12, N95 2.12, N103 2.12, N94 2.12"}, "bader_charges_e": {"Ti82": 1.84}, "work_function_eV": 2.79, "d_band_centres_from_the_fermi_level_eV": {"Ti82": 0.6}, "dipole_e_Å": -0.14}, {"state": "the arriving gas", "is": "a molecule of HfC₁₁H₂₃N₃", "lengths_Å": {"Hf105–N117": 2.04}, "bonded_neighbours_Å": {"Hf105": "N135 2.04, N117 2.04, N126 2.05, C109 2.51, C108 2.53, C110 2.54, C106 2.56, C107 2.56", "N117": "C118 1.44, C116 1.46, Hf105 2.04"}, "bader_charges_e": {"Hf105": 2.35, "N117": -1.25}, "homo_lumo_gap_eV": {"r²SCAN+rVV10": 3.83}}, {"state": "the adsorbed complex", "is": "a minimum off the path, the lowest that was found with the gas whole, which may lie at another site", "energy_eV": -2.13, "lengths_Å": {"Hf105–N117": 2.16, "Hf105–N101": 2.3, "N135–Ti88": 2.27}, "bonded_neighbours_Å": {"Ti88": "N96 2.11, N97 2.11, N75 2.14, N100 2.15, N101 2.15, N135 2.27", "N101": "Ti88 2.15, Ti79 2.16, Ti91 2.20, Ti89 2.21, Ti53 2.30, Hf105 2.30", "Hf105": "N117 2.16, N126 2.29, N135 2.29, N101 2.30, C109 2.60, C110 2.66, C108 2.66, C106 2.69, C107 2.70", "N117": "C118 1.47, C116 1.47, Hf105 2.16, Ti91 2.29", "N135": "C134 1.46, C136 1.47, Ti88 2.27, Hf105 2.29"}, "bader_charges_e": {"Ti88": 1.89, "N101": -1.91, "Hf105": 2.31, "N117": -1.25, "N135": -1.24, "sum over the atoms from the gas": -0.28}, "work_function_eV": 2.45, "dipole_e_Å": 0.06, "other_bonds_since_the_reactants": "Ti79–N126, Ti88–N135, Ti91–N117 and N101–Hf105 formed"}, {"state": "the path's start", "is": "a minimum", "energy_eV": -1.91, "lengths_Å": {"Hf105–N117": 2.44, "Hf105–Ti82": 3.3, "N117–Ti82": 2.2}, "other_bonds_since_the_reactants": "Ti90–N135 and N103–Hf105 formed"}, {"state": "the saddle", "is": "a saddle", "energy_eV": -1.25, "lengths_Å": {"Hf105–N117": 3.48, "Hf105–Ti82": 3.43, "N117–Ti82": 2.2}, "imaginary_wavenumber_per_cm": 160, "bonded_neighbours_Å": {"Ti82": "N95 2.07, N104 2.08, N117 2.20, N69 2.20, N94 2.23, N103 2.23", "Hf105": "N126 2.07, N103 2.15, N135 2.18, C106 2.49, C107 2.51, C110 2.52, C108 2.57, C109 2.58", "N117": "C118 1.45, C116 1.45, Ti82 2.20"}, "bader_charges_e": {"Ti82": 1.9, "Hf105": 2.23, "N117": -1.2, "sum over the atoms from the gas": -0.27}, "work_function_eV": 2.43, "dipole_e_Å": 0.07, "other_bonds_since_the_reactants": "Ti90–N135 and N103–Hf105 formed"}, {"state": "the path's end", "is": "a minimum", "energy_eV": -2.75, "lengths_Å": {"Hf105–N117": 4.96, "Hf105–Ti82": 3.32, "N117–Ti82": 3.86}, "bonded_neighbours_Å": {"Ti82": "N69 2.01, N95 2.04, N104 2.13, N94 2.13, N103 2.20", "Hf105": "N103 2.10, N126 2.17, N135 2.17, C110 2.47, C106 2.48, C109 2.52, C107 2.55, C108 2.56", "N117": "C118 1.44, C116 1.44, Ti83 2.01"}, "bader_charges_e": {"Ti82": 1.8, "Hf105": 2.12, "N117": -1.17, "sum over the atoms from the gas": -0.44}, "work_function_eV": 2.37, "dipole_e_Å": 0.1, "other_bonds_since_the_reactants": "Ti83–N117, Ti90–N135, Ti91–N126 and N103–Hf105 formed"}]}, "structures": {"about": "Positions in Å of the reacting groups and the atoms that hold them, with the vacuum along +z. The slab is periodic in its plane, so two bonded atoms may be printed a cell apart. The minima and saddles are r²SCAN+rVV10's.", "the path's start": "N69 9.93 4.14 10.26; Ti82 9.98 4.15 12.41; Ti83 11.60 6.64 12.23; Ti90 5.76 3.31 12.41; Ti91 7.45 5.85 12.28; N94 10.37 2.05 12.36; N95 12.03 4.57 12.31; N103 7.88 3.70 12.70; N104 9.53 6.23 12.36; Hf105 7.93 3.45 14.89; C106 9.16 1.36 15.57; C107 9.31 2.23 16.68; C108 8.05 2.35 17.31; C109 7.13 1.57 16.60; C110 7.81 0.95 15.52; H111 9.94 1.02 14.91; H112 10.21 2.71 17.01; H113 7.82 2.94 18.18; H114 6.10 1.44 16.86; H115 7.40 0.25 14.81; C116 10.52 5.52 15.10; N117 10.24 4.18 14.60; C118 11.42 3.40 14.97; H119 10.68 5.52 16.19; H120 11.48 5.91 14.67; H121 9.74 6.23 14.86; H122 11.33 2.35 14.69; H123 12.31 3.82 14.49; H124 11.63 3.45 16.05; C125 8.14 5.56 17.28; N126 7.69 5.22 15.94; C127 7.17 6.41 15.33; H128 8.77 4.79 17.71; H129 8.72 6.49 17.26; H130 7.28 5.74 17.95; H131 7.95 7.18 15.17; H132 6.70 6.21 14.36; H133 6.38 6.88 15.93; C134 4.80 2.03 14.97; N135 5.56 3.24 14.62; C136 4.76 4.33 15.18; H137 3.83 2.03 14.45; H138 5.34 1.12 14.73; H139 4.54 2.01 16.04; H140 5.11 5.30 14.86; H141 4.74 4.30 16.28; H142 3.71 4.23 14.85", "the saddle": "N69 9.93 4.15 10.31; Ti82 10.03 4.27 12.50; Ti83 11.59 6.61 12.28; Ti90 5.74 3.29 12.38; Ti91 7.43 5.87 12.26; N94 10.39 2.07 12.40; N95 12.07 4.53 12.25; N103 7.87 3.74 12.70; N104 9.49 6.26 12.28; Hf105 7.62 3.57 14.83; C106 9.62 2.23 15.49; C107 9.21 2.90 16.66; C108 7.96 2.35 17.07; C109 7.61 1.35 16.15; C110 8.62 1.28 15.16; H111 10.52 2.41 14.93; H112 9.74 3.71 17.15; H113 7.38 2.65 17.93; H114 6.74 0.72 16.20; H115 8.69 0.52 14.39; C116 10.23 6.33 15.16; N117 10.68 5.17 14.40; C118 11.79 4.61 15.14; H119 9.85 6.06 16.16; H120 11.05 7.05 15.32; H121 9.42 6.84 14.63; H122 12.21 3.73 14.63; H123 12.61 5.34 15.25; H124 11.52 4.30 16.16; C125 7.51 5.55 17.39; N126 7.37 5.28 15.97; C127 6.86 6.50 15.38; H128 7.98 4.73 17.93; H129 8.12 6.45 17.57; H130 6.53 5.74 17.85; H131 7.58 7.33 15.43; H132 6.59 6.36 14.32; H133 5.94 6.83 15.87; C134 4.86 1.86 15.02; N135 5.50 3.13 14.64; C136 4.61 4.17 15.17; H137 3.83 1.83 14.62; H138 5.41 1.01 14.63; H139 4.77 1.76 16.11; H140 4.91 5.16 14.84; H141 4.58 4.16 16.27; H142 3.59 3.99 14.82", "the path's end": "N69 9.93 4.14 10.26; Ti82 10.02 4.16 12.27; Ti83 11.61 6.66 12.54; Ti90 5.74 3.27 12.38; Ti91 7.43 5.87 12.36; N94 10.37 2.06 12.37; N95 12.02 4.55 12.38; N103 7.87 3.73 12.53; N104 9.53 6.23 12.33; Hf105 7.68 3.94 14.62; C106 9.98 3.34 15.31; C107 9.57 4.28 16.28; C108 8.51 3.73 17.03; C109 8.27 2.42 16.54; C110 9.17 2.17 15.47; H111 10.84 3.43 14.65; H112 10.01 5.26 16.40; H113 7.98 4.21 17.83; H114 7.54 1.73 16.92; H115 9.29 1.23 14.94; C116 11.65 7.98 15.28; N117 11.77 6.74 14.54; C118 12.73 5.90 15.21; H119 11.43 7.79 16.35; H120 12.60 8.56 15.27; H121 10.87 8.62 14.88; H122 12.78 4.92 14.73; H123 13.74 6.35 15.20; H124 12.47 5.73 16.27; C125 8.53 6.95 15.09; N126 7.43 6.10 14.63; C127 6.21 6.72 15.15; H128 9.50 6.58 14.77; H129 8.39 7.98 14.69; H130 8.52 7.06 16.18; H131 6.22 7.79 14.92; H132 5.32 6.29 14.69; H133 6.12 6.61 16.24; C134 5.56 1.65 15.14; N135 5.71 3.03 14.68; C136 4.61 3.76 15.30; H137 4.63 1.21 14.74; H138 6.39 1.02 14.81; H139 5.48 1.60 16.23; H140 4.51 4.75 14.87; H141 4.72 3.86 16.39; H142 3.66 3.23 15.11"}, "notes_on_the_results": {"doubts": ["In the saddle the molecule comes within 2.2 Å of its periodic image, so the values are those of a crowded layer.", "The program warned of the electronic state or energy of the path's start (density in vacuum).", "The program warned of the electronic state or energy of the saddle (density in vacuum).", "The program warned of the electronic state or energy of the path's end (density in vacuum).", "The program warned of the electronic state or energy of the adsorbed complex (density in vacuum)."]}, "run_times": ["search for the step's paths with the learned potential PET-MAD and D3(BJ) (142 atoms): 13,978 s on 16 vCPUs (AMD EPYC).", "first guesses at the step's saddles with the learned potential PET-MAD and D3(BJ) (142 atoms): 708 s on 16 vCPUs (AMD EPYC).", "searches for saddles and their ends with a learned potential, and not DFT, 3 runs (142 atoms): 14 to 536 s each on one shared H100.", "turning groups about their bonds, with no energies: 4 s on 4 vCPUs (AMD EPYC).", "relaxations with a learned potential, and not DFT, 2 runs (142 atoms): 56 to 114 s each on one shared H100.", "checks of the proposed structures with the learned potential PET-MAD and D3(BJ), 2 runs (142 atoms): 45 to 532 s each on 8 vCPUs (AMD EPYC).", "r²SCAN+rVV10 relaxation in our DFT code, with the learned potential PET-MAD choosing the steps, 9 runs (104 to 142 atoms): 171 to 1,649 s each on 16 vCPUs (AMD EPYC, Intel Xeon).", "r²SCAN+rVV10 single point in our DFT code, with a search for lower electronic states, 12 runs (104 to 142 atoms): 839 to 1,306 s each on 16 vCPUs (AMD EPYC).", "r²SCAN+rVV10 relaxation of a molecule in our DFT code, with the learned potential PET-MAD choosing the steps (38 atoms): 113 s on 16 vCPUs (AMD EPYC).", "r²SCAN+rVV10 single point of a molecule in our DFT code, with a search for lower electronic states (38 atoms): 42 s on 16 vCPUs (AMD EPYC).", "r²SCAN+rVV10 search for saddles and their ends in our DFT code, with the learned potential PET-MAD choosing the steps (142 atoms): 4,705 s on 16 vCPUs (AMD EPYC).", "search for the lowest product with the learned potential PET-MAD and D3(BJ) (142 atoms): 1,421 s on 16 vCPUs (AMD EPYC).", "rev-vdW-DF2 single point of a molecule in our DFT code, with a search for lower electronic states (38 atoms): 29 s on 16 vCPUs (AMD EPYC).", "RPBE single point of a molecule in our DFT code, with a search for lower electronic states (38 atoms): 16 s on 16 vCPUs (AMD EPYC).", "rev-vdW-DF2 single point in our DFT code, with a search for lower electronic states (104 atoms): 604 s on 16 vCPUs (AMD EPYC).", "RPBE single point in our DFT code, with a search for lower electronic states (104 atoms): 472 s on 16 vCPUs (AMD EPYC).", "rev-vdW-DF2 single points on 3 structures in our DFT code, with a search for lower electronic states (142 atoms): 1,980 s on 16 vCPUs (AMD EPYC).", "RPBE single points on 3 structures in our DFT code, with a search for lower electronic states (142 atoms): 1,355 s on 16 vCPUs (AMD EPYC).", "r²SCAN+rVV10 force constants by finite differences in our DFT code, 5 runs (38 to 142 atoms): 465 to 4,817 s each on 16 vCPUs (AMD EPYC)."]}